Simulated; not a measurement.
{"step": "AlHF2* → AlHF* + F*", "face": "CoAl(110)", "about": "Part of a network of reactions for the thermal atomic layer deposition of CoAl on itself. The slab was cut from the crystal at rev-vdW-DF2's lattice (a = 2.839 Å), and is 6.2 Å thick, with its lowest 50% of atoms held and Al and Co outermost. It's the face that NiAl and RhAl have lowest in rev-vdW-DF2, and its surface energy is 5% above that of CoAl's own lowest, (210), at the middle of the film's range of chemical potentials. In rev-vdW-DF2's tests of this slab with Cl, CO and an adatom, a finer k-mesh than the energies' moved an energy of adsorption by up to 0.02 eV (0.8%), a wider cell (where the site was the same) by 0.006 eV (0.3%), and more held layers by 0.04 eV (1.9%), where the percentages are of those energies' mean size. The clean slab has no moment in rev-vdW-DF2, but r²SCAN+rVV10 has a magnetic state that is 41 meV an atom lower, which isn't used.", "method": "Plane-wave PAW DFT in our DFT code. rev-vdW-DF2 made the structures and vibrations, from starts that learned potentials proposed, and r²SCAN+rVV10, optB88-vdW and RPBE are single points on those structures. optB88-vdW is close kin to rev-vdW-DF2, so their agreement shows little, and RPBE has no dispersion, so it binds large fragments too weakly. A star marks what is adsorbed. Each fragment is alone in its cell on a clean face, where a film that grows is crowded and rough. Energies are electronic, with no zero-point energy unless they say so. The slab is Al32Co32, with its lowest 32 atoms held, in a cell of 0.91 nm² by 22.5 Å, with a dipole correction. Its k-mesh is 2×2 shifted for structures and 3×3 shifted for energies, which are extrapolated from a Gaussian smearing of 0.2 eV. Each energy had a search for lower electronic states. rev-vdW-DF2's also tested for a magnet, and the other methods have spin only where it found one. Wavenumbers are with the slab held still, so by the reduced mass the stretch of a bond to one of its atoms is too low, by up to about half where that atom is much the lighter. Reactants and products are each at their lowest found, and apart, from runs that aren't among those timed here. Free molecules and solids were relaxed in rev-vdW-DF2 too, in cells and meshes of their own, and each method has one cutoff for them and the slab. Atoms count as bonded within 1.22 times the sum of their covalent radii plus 0.1 Å, and hollows of different stacking aren't told apart.", "search": "The learned potential PET-MAD began 18 scans and 40 guesses with the bonds half made, and refined the lowest, which it also tried at 24 other places. Another learned potential climbed from 32 copies of the lowest tops. DFT tried 2 of the lowest paths, and a lower one may exist. Moves between sites and conformers are taken to be faster than the step. One calculator jumped between all these structures, which is the likely cause of any warning on its trajectory's energy.", "known_errors": ["Against 15 barriers of small molecules on Ru, Rh, Ir and NiAl, derived from measurements (three are those of functionals that match molecular beams, one of them RPBE), the mean absolute error was 0.41 eV (46% of the mean size) in rev-vdW-DF2, 0.50 (55%) in r²SCAN+rVV10, 0.35 (39%) in optB88-vdW and 0.16 (18%) in RPBE. On average rev-vdW-DF2 put the 7 from the gas 0.56 eV (77%) too low, the 5 splittings on the surface 0.29 eV (31%) too low and the 3 recombinations 0.28 eV (22%) too high. In rev-vdW-DF2, 29 differences between them of over 0.2 eV (0.87 on average) were 58% off, and 86% had the right sign. So rev-vdW-DF2 missed our pass mark (0.2 eV and 25%, with differences under 50% off and 85% right in sign). RPBE met it. Trends between faces are barely tested. No measured case had a halogen, a precursor or a large ligand, or was on Mo or a silicide.", "In all 26 whole reactions that were checked against tabulated enthalpies (of metal halides, carbonyls and RuO₄), all four methods put the way from the gaseous precursor to the film too far uphill, by a mean 1.6 to 1.9 eV a molecule (47% to 57% of the mean size). Their spread doesn't show this error, and how it's shared among the steps is unknown.", "A random 162 steps were searched again on PET-MAD alone, about three times as hard and from another seed. In rev-vdW-DF2 its top was over 0.1 eV lower (about 14% of a typical barrier) in 24, and that much higher in 11. Only 10 of the lower ones were converged saddles that lead to the products, and those were at most 0.5 eV lower.", "As a test of the program alone, VASP made r²SCAN+rVV10 single points on the same structures for 1099 steps of smaller fragments without spin. Its barriers differed from our DFT code's by a mean 0.004 eV (0.6% of their mean size), and by at most 0.03."], "outcome": "The top is a saddle that was converged on DFT's forces, with a negative curvature along its mode. DFT relaxations from its two sides gave the structures before and after it. Those could stop at 0.05 eV/Å, so either may be a shelf and no true minimum.", "top_above_the_reactants_eV": {"rev-vdW-DF2": 0.71, "r²SCAN+rVV10": 0.63, "optB88-vdW": 0.73, "RPBE": 0.74, "range": "0.11 eV, 16% of their mean size (0.10 eV without RPBE)"}, "top_above_the_free_molecule_eV": {"rev-vdW-DF2": -1.95, "r²SCAN+rVV10": -2.42, "optB88-vdW": -1.87, "RPBE": -1.33, "range": "1.09 eV, 58% of their mean size (0.55 eV without RPBE)", "signs": "agree"}, "reaction_energy_eV": {"rev-vdW-DF2": 0.66, "r²SCAN+rVV10": 0.56, "optB88-vdW": 0.69, "RPBE": 0.7, "range": "0.14 eV, 21% of their mean size (0.13 eV without RPBE)", "signs": "agree"}, "rates": {"about": "By transition-state theory, at kT/h over the highest in free energy of the top and the two sides, with no tunnelling, diffusion or count of equivalent paths. Where two fragments meet, a constant is per site, and is to be multiplied by both coverages. The adsorbate's atoms vibrate harmonically on a rigid slab, with imaginary modes and those under 50 cm⁻¹ raised to that, which understates the entropy of what is loosely bound.", "°C": [200, 300, 400], "forward": {"rev-vdW-DF2_zero_point_change_to_the_top_eV": -0.03, "rev-vdW-DF2_prefactor_over_the_top_at_300_°C_per_s": "7.9e+12", "log10_rate_constant_per_s": {"rev-vdW-DF2": [5.7, 7.0, 7.9], "r²SCAN+rVV10": [6.5, 7.6, 8.5], "optB88-vdW": [5.4, 6.8, 7.7], "RPBE": [5.3, 6.7, 7.6], "range": [1.2, 0.9, 0.9], "range_without_RPBE": [1.1, 0.8, 0.8]}}, "backward": {"rev-vdW-DF2_zero_point_change_to_the_top_eV": 0.0, "rev-vdW-DF2_prefactor_over_the_top_at_300_°C_per_s": "2.7e+12", "log10_rate_constant_per_s": {"rev-vdW-DF2": [12.0, 12.1, 12.1], "r²SCAN+rVV10": [11.8, 11.9, 12.0], "optB88-vdW": [12.0, 12.1, 12.2], "RPBE": [12.0, 12.1, 12.2], "range": [0.2, 0.2, 0.2], "range_without_RPBE": [0.2, 0.2, 0.2]}}, "from_the_gas": {"about": "Of an ideal gas that is trapped at every collision, and then either leaves or takes this step, on 15 sites a nm².", "collisions_per_site_and_s_at_10_Pa": [9900.0, 9000.0, 8300.0], "log10_chance_per_collision": {"rev-vdW-DF2": [0.0, 0.0, 0.0], "r²SCAN+rVV10": [0.0, 0.0, 0.0], "optB88-vdW": [0.0, 0.0, 0.0], "RPBE": [0.0, 0.0, 0.0], "range": [0.0, 0.0, 0.0], "range_without_RPBE": [0.0, 0.0, 0.0]}}}, "in_rev-vdW-DF2": {"apart": {"AlHF2*": "Al to 2 Al and 2 Co; F to 1 Al; H to 1 Co", "AlHF*": "Al to 2 Al and 2 Co; H to 1 Co", "F*": "F to 1 Al and 1 Co"}, "along_the_path": {"before": {"eV_against_the_top_on_the_structures_mesh": -0.71, "parting_Al1–F3_Å": 1.79, "bonded": "Al to 2 Al and 2 Co; F to 1 Al; H to 1 Co"}, "top": {"eV_against_the_top_on_the_structures_mesh": 0.0, "parting_Al1–F3_Å": 2.74, "bonded": "Al to 2 Al and 2 Co; F to 1 Al; H to 1 Co"}, "after": {"eV_against_the_top_on_the_structures_mesh": -0.02, "parting_Al1–F3_Å": 3.04, "bonded": "Al to 2 Al and 2 Co; F to 1 Al and 1 Co; H to 1 Co"}}, "at_the_top": {"bonds_to_the_slab_Å": {"Al1–Co(s)": [2.33, 2.37], "Al1–Al(s)": [2.72, 2.79], "F3–Al(s)": [1.79], "H4–Co(s)": [1.53]}, "own_bonds_Å": {"Al1–F2": 1.66, "Al1–H4": 2.0}, "bader_charge_e": -0.23, "bader_charges_e": {"Al1": 1.87, "F2": -0.87, "F3": -0.87, "H4": -0.36}, "work_function_eV": {"clean": 5.0, "with_it": 5.59}, "d_band_centre_of_the_bonded_atoms_when_clean_eV": -0.72, "largest_move_of_a_slab_atom_Å": 0.11, "wavenumbers_cm-1": "119i 77 89 113 196 204 244 298 444 572 836 1767", "structure_Å": "Al1 0.00 0.00 1.76; F2 -0.06 0.10 3.41; F3 2.49 -1.10 1.51; H4 1.32 1.44 1.33; Al(s) -1.71 1.23 -0.08; Al(s) 1.65 -1.18 -0.06; Co(s) 0.81 1.23 -0.10; Co(s) -0.80 -1.09 -0.14"}}, "notes": ["No barrier was sought between the gas and its adsorbed state."], "run_times": ["a search for a fragment's poses with the learned potential PET-MAD (68 atoms): 400 s on 16 vCPUs (AMD EPYC).", "a search for a step's saddles with the learned potential PET-MAD (68 atoms): 520 s on 16 vCPUs (AMD EPYC).", "rev-vdW-DF2 search for a saddle and its ends in our DFT code, with the learned potential PET-MAD choosing the steps (68 atoms): 228 s on 16 vCPUs (AMD EPYC).", "rev-vdW-DF2 relaxation of a slab in our DFT code (64 atoms): 17 s on 16 vCPUs (AMD EPYC).", "rev-vdW-DF2 single point on a slab in our DFT code, with a search for lower electronic states, 3 runs (64 to 68 atoms): 11 to 802 s each on 16 vCPUs (AMD EPYC).", "r²SCAN+rVV10 single point on a slab in our DFT code, with a search for lower electronic states, 2 runs (64 to 68 atoms): 62 to 85 s each on 16 vCPUs (AMD EPYC).", "optB88-vdW single point on a slab in our DFT code, with a search for lower electronic states, 2 runs (64 to 68 atoms): 23 to 86 s each on 16 vCPUs (AMD EPYC, Intel Xeon).", "RPBE single point on a slab in our DFT code, with a search for lower electronic states, 2 runs (64 to 68 atoms): 15 to 51 s each on 16 vCPUs (AMD EPYC, Intel Xeon).", "searches for saddles and their ends with a learned potential, and not DFT (68 atoms): 4 s on one shared H100.", "rev-vdW-DF2 force constants of an adsorbate by finite differences in our DFT code (68 atoms): 500 s on 16 vCPUs (Intel Xeon)."]}